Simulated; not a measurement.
{"formula": "Na4Pu3SbS8", "space_group": "R-3m", "property": "Bader charges", "method": {"name": "r²SCAN, with Bader's analysis of the density", "program": "our DFT code", "known_error": "In our tests on over 100 crystals, our DFT code's and VASP's mean charges of an element differed by 0.01 e in the median, and by about 0.3 e at most, in perchlorates, where our DFT code's match a calculation with all the electrons."}, "notes": ["Sites are numbered by element in the order of the structure's list, and are given only where an element's atoms differ by 0.05 e or more.", "A Bader charge is not an oxidation state: in a salt it's usually smaller, and in an alloy it also counts how the atoms share the space.", "Our own script averages the atoms' charges, and gives any maximum of the density on a bond between two like atoms of a non-metal or metalloid to those atoms.", "The values leave out spin–orbit coupling.", "The remaining notes are on the crystal's structure and ground state.", "A partly filled 5f shell has several states in r²SCAN, and a calculation can end in one that is up to 0.1 eV per atom above the lowest, with another gap and another ranking of the magnetic orders.", "r²SCAN puts the filled 5f levels of plutonium too high and the empty ones too low, so the real gap may be much wider than r²SCAN's.", "With spin–orbit coupling a gap in r²SCAN is usually too narrow, so it needn't be nearer the real one than the gap without.", "r²SCAN can choose the wrong magnetic order, or give one to a crystal that really has none."], "caution": "The crystal's structure or ground state is in some doubt; see the notes after the results.", "structure": {"cell": {"a": 8.137, "c": 19.764}, "sites": [["Na", "3a", 0, 0, 0], ["Na", "9e", 0.5, 0, 0], ["Pu", "9d", 0.5, 0, 0.5], ["Sb", "3b", 0, 0, 0.5], ["S", "6c", 0, 0, 0.244], ["S", "18h", 0.1652, 0.8348, 0.5767]], "relaxed_in": "r²SCAN", "starting_structure": "a calculated one from the Alexandria database"}, "values": {"mean_charges_e": {"Na": 0.87, "Pu": 1.81, "Sb": 1.3, "S": -1.27}, "charges_of_unlike_sites_e": {"S1": -1.34, "S2": -1.25}, "mean_basin_volumes_Å3": {"Na": 9.5, "Pu": 20.5, "Sb": 20.4, "S": 32.2}}, "ground_state": {"method": "r²SCAN", "program": "our DFT code", "energy_above_hull_meV_per_atom": 7, "magnetic_order": "ferromagnetic", "kind_of_order_is_decided_in_this_method": false}, "notes_on_the_results": {"notes": ["The remaining notes are on the crystal's structure and ground state.", "The ground state's moments on plutonium are the spins alone, without the orbital moments that spin–orbit coupling brings. The real moments on plutonium, and their order, may be quite different, or they may vanish.", "The magnetic order is undecided, since the lowest states are too close to rank with confidence."]}, "run_times": {"this_property": ["Our DFT code, r²SCAN single point with Bader charges (16 atoms, 128 k-points, spin-polarised): 37 s on 16 vCPUs (Intel Xeon)."]}}